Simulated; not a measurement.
{"formula": "La2NiPt3Ga4", "space_group": "P-4m2", "property": "relaxed structure and formation energy", "method": {"name": "r²SCAN", "program": "dft", "known_error": "On alloys and other crystals with few anions or none in our tests, it missed measured formation enthalpies by 0.05 eV per atom and volumes by 1.5% on average. Its competing phases and elements may have used any of our builds. Put on one zero, their energies agreed within 0.13 meV per atom in nine of ten, but about one magnetic run in fifty ended in another state."}, "notes": ["A learned potential took the relaxation's first steps, and DFT finished it. No distortion of lower symmetry was looked for, except any that an order of spins or orbitals brings, so the crystal may be unstable against one.", "The values with spin–orbit coupling rest on a further run, with no atom moved. All the others leave it out.", "The hull is built from a list of measured and predicted phases of these elements, in the same method. Most of those were relaxed by a learned potential and then loosely by DFT, which in a few left the potential's cell as it was.", "In our tests the cohesive energies of 22 transition metals missed by 0.4 eV per atom on average, and a compound carries its elements' errors in proportion.", "The states at the Fermi level are averaged over about 0.1 eV.", "A label such as Pt1 counts that element's sites, in the structure's order.", "The formation energy is relative to double hcp La, ferromagnetic fcc Ni, fcc Pt and α-Ga.", "Our list of phases has no other structure of this formula, so none was compared."], "caution": "Some of these results are doubtful; see the notes after them.", "values": {"formation_energy_eV_per_atom": -0.956, "energy_above_hull_meV_per_atom": 12, "cohesive_energy_eV_per_atom": 5.05, "band_gap_eV": 0.0, "states_at_fermi_level_per_eV_per_atom": 0.69, "unenhanced_sommerfeld_coefficient_mJ_per_K2_per_mol_of_atoms": 1.62, "density_g_per_cm3": 10.43, "volume_Å3_per_atom": 19.11, "magnetic_order": "none", "formation_energy_with_spin_orbit_eV_per_atom": -0.948, "band_gap_with_spin_orbit_eV": 0.0, "states_at_fermi_level_with_spin_orbit_per_eV_per_atom": 0.64, "dimensions_of_bonding": 3, "is_polar": false, "nearest_neighbours_Å": {"Ni–Ga": 2.48, "Pt–Ga": 2.48, "La–Pt": 3.3}, "neighbours": {"La": "6 Pt (4 at 3.30 and 2 at 3.31 Å), 2 Ni at 3.31 Å and 8 Ga (4 at 3.34 and 4 at 3.35 Å)", "Ni": "4 Ga at 2.48 Å, 4 Pt at 3.07 Å and 4 La at 3.31 Å", "Pt1": "4 Ga at 2.48 Å, 4 Ni at 3.07 Å and 4 La at 3.31 Å", "Pt2": "5 Ga (1 at 2.51 and 4 at 2.56 Å) and 4 La at 3.30 Å", "Ga1 and Ga2": "4 Pt at 2.56 Å, 4 Ga at 3.07 Å and 4 La at 3.35 Å [distorted cuboctahedron]", "Ga3": "2 Ni at 2.48 Å, 3 Pt (2 at 2.48 and 1 at 2.51 Å) and 4 La at 3.34 Å"}, "lowest_mixture_of_other_formulas": [{"formula": "La3Pt4Ga4", "space_group": "Immm", "share_of_atoms": 0.44, "formation_energy_eV_per_atom": -1.119, "structure_is_by_analogy": true}, {"formula": "La2Pt3Ga5", "space_group": "Ibam", "share_of_atoms": 0.2, "formation_energy_eV_per_atom": -1.019, "structure_is_from": "Alexandria"}, {"formula": "LaPt2Ga2", "space_group": "P4/nmm", "share_of_atoms": 0.2, "formation_energy_eV_per_atom": -1.074, "structure_is_by_analogy": true}, {"formula": "Ni5Ga3", "space_group": "Cmmm", "share_of_atoms": 0.16, "formation_energy_eV_per_atom": -0.359, "structure_is_from": "the Materials Project"}], "energy_above_that_mixture_meV_per_atom": 12}, "structure": {"cell": {"a": 4.349, "c": 10.108}, "sites": [["La", "2g", 0, 0.5, 0.2474], ["Ni", "1a", 0, 0, 0], ["Pt", "1b", 0.5, 0.5, 0], ["Pt", "2g", 0, 0.5, 0.6332], ["Ga", "1c", 0.5, 0.5, 0.5], ["Ga", "1d", 0, 0, 0.5], ["Ga", "2g", 0, 0.5, 0.8812]], "relaxed_in": "r²SCAN", "before_relaxation": {"source": "a calculated one from the Alexandria database", "space_group": "P-4m2", "cell": {"a": 4.338, "c": 10.378}, "sites": [["La", "2g", 0, 0.5, 0.2489], ["Ni", "1a", 0, 0, 0], ["Pt", "1b", 0.5, 0.5, 0], ["Pt", "2g", 0, 0.5, 0.6345], ["Ga", "1c", 0.5, 0.5, 0.5], ["Ga", "1d", 0, 0, 0.5], ["Ga", "2g", 0, 0.5, 0.8793]]}}, "notes_on_the_results": {"notes": ["In a separate calculation of its elastic constants at 0 K, a strain lowered the structure's energy, so it came out mechanically unstable. These values are for it undistorted.", "No lower state came from starting with parallel or opposed spins."]}, "run_times": {"relaxation_and_ground_state": ["The learned potential PET-OMat, first guess at the structure, which DFT may not use (10 atoms): 9 s on 4 vCPUs (AMD EPYC).", "r²SCAN single point, 9 runs (10 atoms): from 13 s (196 k-points, light settings) to 35 s (486 k-points) on 4 vCPUs (AMD EPYC), summing to 3.2 min.", "r²SCAN single point, 3 runs (20 atoms, spin-polarised, light settings): from 17 s (100 k-points) to 29 s (128 k-points) on 16 vCPUs (AMD EPYC), summing to 72 s.", "r²SCAN relaxation (10 atoms, 196 k-points, 5 steps): 29 s on 4 vCPUs (AMD EPYC).", "r²SCAN single point with band energies (10 atoms, 256 k-points, bands at 126 k-points): 15 s on 16 vCPUs (AMD EPYC).", "r²SCAN single point with density of states (10 atoms, 147 k-points, 1,176-point k-mesh for the density of states): 14 s on 16 vCPUs (AMD EPYC).", "r²SCAN+SOC single point with density of states (10 atoms, 147 k-points, 1,176-point k-mesh for the density of states): 36 s on 16 vCPUs (AMD EPYC).", "Together these used 52 vCPU-minutes."]}}